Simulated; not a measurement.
{"formula": "Y5Pd4Ga", "space_group": "P4/mmm", "property": "plasma frequency and Fermi velocity", "method": {"name": "r²SCAN", "program": "The DFT code and BoltzTraP2 26.3.1", "known_error": "In our tests on 28 metals, its plasma frequencies missed the measured ones by 13% in the median and were mostly too high, most of all in the magnets Fe and FeSn, at 1.7 and 2.6 times the measured."}, "notes": ["BoltzTraP2 interpolated the bands from 264 irreducible k-points. The sums over the Fermi surface are at 300 K, without spin–orbit coupling. The plasma frequency is Drude's, unscreened. All electrons are taken to have one mean free path λ, which isn't calculated. Correlations that make electrons heavier are left out."], "structure": {"cell": {"a": 3.504, "c": 17.672}, "sites": [["Y", "1a", 0, 0, 0], ["Y", "2g", 0, 0, 0.1983], ["Y", "2g", 0, 0, 0.3956], ["Pd", "2h", 0.5, 0.5, 0.0989], ["Pd", "2h", 0.5, 0.5, 0.298], ["Ga", "1d", 0.5, 0.5, 0.5]], "relaxed_in": "r²SCAN", "starting_structure": "a calculated one from the Alexandria database"}, "values": {"plasma_frequency_eV": 4.84, "rms_fermi_velocity_1e5_m_per_s": 5.89, "resistivity_times_mean_free_path_1e-16_ohm_m2": 13.1, "lowest_plasma_frequency_eV": 4.02, "highest_plasma_frequency_eV": 5.2, "resistivity_times_mean_free_path_along_best_axis_1e-16_ohm_m2": 11.4, "resistivity_times_mean_free_path_along_worst_axis_1e-16_ohm_m2": 18.7}, "ground_state": {"method": "r²SCAN", "program": "dft", "energy_above_hull_meV_per_atom": 46, "magnetic_order": "none"}, "notes_on_the_results": {"notes": ["The plasma frequency is 5.20 eV in the ab plane and 4.02 along c, with a root mean square of 4.84. On their own k-mesh, these sums have 0.56 states per eV and atom at the Fermi level.", "The resistivity times λ is 11.4 × 10⁻¹⁶ Ω m² in the ab plane and 18.7 along c, with a harmonic mean of 13.1."]}, "run_times": {"this_property": ["r²SCAN single point with band energies (10 atoms, 256 k-points, bands at 56 k-points): 22 s on 4 vCPUs (AMD EPYC).", "r²SCAN single point with band energies, 4 runs (10 atoms, 256 k-points): from 12 s (bands at 264 k-points) to 19 s (bands at 320 k-points) on 16 vCPUs (AMD EPYC), summing to 62 s.", "BoltzTraP2, band interpolation and Boltzmann transport, 3 runs (10 atoms, 8 bands): from 8 s (56 irreducible k-points) to 10 s (264 irreducible k-points) on 4 vCPUs (AMD EPYC), summing to 26 s.", "Together these used 20 vCPU-minutes."]}}